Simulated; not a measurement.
{"formula": "BaCo2(PO4)2·H2O", "space_group": "C2", "property": "orbital make-up of the electronic states", "method": {"name": "r²SCAN+U (U = 2.3 eV on Co), with Löwdin's projections of the states", "program": "our DFT code", "known_error": "In our tests on eleven compounds of Cr to Ni, VASP's U, which acts on other orbitals than our DFT code's, gave the d states 1 to 9 points more of the valence edge, in one made the lowest empty state another band's, and moved the d states' centre up by up to 0.4 eV and the anion's p down by up to 0.6 in the five where those were compared, while another choice of orbitals often changes a share by 10 to 60% of itself."}, "notes": ["Our DFT code projects the states on free atoms' orbitals, made orthogonal by Löwdin's method, and our own script averages over energy, so counts and shares are approximate.", "A shell's centre is the mean energy of the middle 80% of its filled states, over all its element's atoms, and its marks are the means around their 10% and 90% points. Its count includes its share of the bonds, so a formally empty shell has one too.", "What a shell has below the lowest energy that is counted, as in the 2s bands of N, O and F, is left out, so its count can be short.", "Energies are from the valence-band top, and states are counted down to −12 eV, or −17 for Ba 5p. A shell may have gaps between its marks, so its centre is a mean and needn't be a level. Weight in a distant band can pull a mark far out, and the centre too.", "The U lowers the filled states of the shell that it acts on and raises the empty ones, so these figures depend on its size.", "The shares of the highest filled and the lowest empty state are means over any states that are degenerate with them. Those within 0.3 eV can differ, since a flatter band nearby can outweigh that state.", "The rest of the states lies in shells that aren't named, such as most elements' outer s, or in no orbital, as between the atoms. Most metals' empty p shells aren't projected on, so their neighbours' counts and shares take in part of that weight.", "The empty d shell of Ba is projected on for the shares, and not for the counts.", "The d shell of Ba is wide enough to take in part of the neighbours' states, so its weight in the filled states can be too high.", "These states are calculated without spin–orbit coupling, which would split Ba 5p.", "The remaining notes are on the crystal's structure and ground state.", "In our tests on oxides, the gap in r²SCAN with a U missed measured ones by 0.5 eV on average, and was about as often too wide as too narrow.", "r²SCAN+U can choose the wrong magnetic order, or give one to a crystal that really has none."], "caution": "The crystal's structure or ground state is in some doubt; see the notes after the results.", "structure": {"cell": {"a": 9.245, "b": 4.891, "c": 8.328, "beta": 91.85}, "sites": [["Ba", "2a", 0, 0, 0], ["Co", "4c", 0.1675, 0.4405, 0.6475], ["H", "4c", 0.0592, 0.0552, 0.4339], ["P", "4c", 0.1544, 0.5079, 0.2613], ["O", "2b", 0, 0.1713, 0.5], ["O", "4c", 0.0058, 0.5589, 0.7908], ["O", "4c", 0.1794, 0.1986, 0.2546], ["O", "4c", 0.1829, 0.6327, 0.4319], ["O", "4c", 0.2444, 0.1678, 0.8466]], "relaxed_in": "r²SCAN+U (U = 2.3 eV on Co)", "starting_structure": "a calculated one from the Materials Project"}, "values": {"filled_shells": {"Ba 5p": {"electrons_per_atom": 6.0, "centre_eV": -10.75, "lower_mark_eV": -10.8, "upper_mark_eV": -9.7}, "Co 3d": {"electrons_per_atom": 7.2, "centre_eV": -2.23, "lower_mark_eV": -5.1, "upper_mark_eV": -0.1}, "H 1s": {"electrons_per_atom": 0.4, "centre_eV": -8.3, "lower_mark_eV": -8.9, "upper_mark_eV": -4.6}, "P 3p": {"electrons_per_atom": 1.0, "centre_eV": -5.43, "lower_mark_eV": -6.4, "upper_mark_eV": -2.9}, "O 2p": {"electrons_per_atom": 5.1, "centre_eV": -3.45, "lower_mark_eV": -7.0, "upper_mark_eV": -0.9}}, "shares_within_0.3_eV_of_the_valence_band_top_percent": {"Co 3d": 67, "O 2p": 31, "the rest": 1}, "shares_within_0.3_eV_of_the_conduction_band_bottom_percent": {"Co 3d": 92, "O 2p": 5, "the rest": 2}, "shares_of_the_highest_filled_state_percent": {"Co 3d": 63, "O 2p": 36, "the rest": 1}, "shares_of_the_lowest_empty_state_percent": {"Co 3d": 92, "O 2p": 4, "Ba 5d": 1, "the rest": 3}}, "ground_state": {"method": "r²SCAN+U", "program": "our DFT code", "energy_above_hull_meV_per_atom": 6, "magnetic_order": "antiferromagnetic"}, "notes_on_the_results": {"notes": ["The highest energy at which Ba 5p holds most of the states is −10.61 eV, and the next band begins 1.65 eV above that.", "The remaining notes are on the crystal's structure and ground state.", "The electrons with a U may settle in several states, and this is the lowest that a search found in this cell."]}, "run_times": {"this_property": ["Our DFT code, r²SCAN+U single point with density of states, 2 runs (32 atoms, 108 k-points, 1,008-point k-mesh for the density of states, spin-polarised): 6.8 to 7.6 min each on 16 vCPUs (AMD EPYC).", "Of these, the runs added for the analysis of the shells (methods run: r²SCAN+U) used 1.8 vCPU-hours.", "Of these, the runs added for the analysis of the band edges (methods run: r²SCAN+U) used 2.0 vCPU-hours.", "A calculation may also rest on runs that weren't added for it."]}}